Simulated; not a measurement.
{"formula": "Fe2Co3", "space_group": "C2/m", "property": "plasma frequency and Fermi velocity", "method": {"name": "r²SCAN", "program": "The DFT code and BoltzTraP2 26.3.1", "known_error": "In our tests on 28 metals, its plasma frequencies missed the measured ones by 13% in the median and were mostly too high, most of all in the magnets Fe and FeSn, at 1.7 and 2.6 times the measured."}, "notes": ["BoltzTraP2 interpolated the bands from 7684 irreducible k-points. The sums over the Fermi surface are at 300 K, without spin–orbit coupling. The plasma frequency is Drude's, unscreened. All electrons are taken to have one mean free path λ, which isn't calculated. Correlations that make electrons heavier are left out.", "These are the figures of the magnetic order that is given, and can change much with that order.", "The remaining notes are on the crystal's structure and ground state.", "r²SCAN puts the magnetic metals Cr, Fe and Co too low in energy beside many of their compounds, so one that has been made can seem unstable, most of all where that element is among its competing phases.", "r²SCAN can give a metal moments that are too large, or that the real one lacks, and can choose the wrong order."], "caution": "The crystal's structure or ground state is in some doubt; see the notes after the results.", "structure": {"cell": {"a": 11.669, "b": 3.987, "c": 2.453, "beta": 98.22}, "sites": [["Fe", "4i", 0.398, 0, 0.6015], ["Co", "2a", 0, 0, 0], ["Co", "4i", 0.199, 0, 0.7912]], "relaxed_in": "r²SCAN", "starting_structure": "a calculated one from the Alexandria database"}, "values": {"plasma_frequency_eV": 7.21, "rms_fermi_velocity_1e5_m_per_s": 6.2, "resistivity_times_mean_free_path_1e-16_ohm_m2": 7.52, "lowest_plasma_frequency_eV": 7.09, "highest_plasma_frequency_eV": 7.31, "resistivity_times_mean_free_path_along_best_axis_1e-16_ohm_m2": 7.2, "resistivity_times_mean_free_path_along_worst_axis_1e-16_ohm_m2": 7.98, "spin_polarisation_of_current_percent": 62}, "ground_state": {"method": "r²SCAN", "program": "dft", "energy_above_hull_meV_per_atom": 66, "magnetic_order": "ferromagnetic"}, "notes_on_the_results": {"notes": ["The plasma frequency is 7.31 eV at 19° from c, 7.22 along b and 7.09 at 19° from the normal to the bc plane, with a root mean square of 7.21.", "The resistivity times λ is 7.20 × 10⁻¹⁶ Ω m² at 35° from c, 7.41 along b and 7.98 at 31° from [101], with a harmonic mean of 7.52.", "The mean plasma frequency is 6.49 eV for the majority spin and 3.13 eV for the minority spin, which add in squares. In these sums the two spins have 0.13 and 0.45 states per eV and atom, with root-mean-square velocities of 11.7 and 3.07 × 10⁵ m/s. With one relaxation time, the current's spin polarisation is 62%, in favour of the majority spin.", "The remaining notes are on the crystal's structure and ground state.", "Another structure of this formula, one from Alexandria in space group I4/mmm, lies 66 meV per atom below the crystal."]}, "run_times": {"this_property": ["r²SCAN single point with band energies, 22 runs (5 atoms, 1,600 k-points, spin-polarised): from 15 s (bands at 507 k-points) to 23 s (bands at 641 k-points) on 16 vCPUs, summing to 6.8 min.", "BoltzTraP2, band interpolation and Boltzmann transport, 3 runs (5 atoms): from 27 s (11 bands, 350 irreducible k-points) to 51 s (12 bands, 2,620 irreducible k-points) on 4 vCPUs (Intel Xeon), summing to 1.8 min.", "BoltzTraP2, band interpolation and Boltzmann transport (5 atoms, 12 bands, 7,684 irreducible k-points): 2.8 min on 32 vCPUs (Intel Xeon).", "Together these used 3.4 vCPU-hours."]}}